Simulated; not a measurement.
{"material": "amorphous Al₀.₆La₀.₄O₁.₅ on 4H-SiC", "family": "amorphous insulators on GaN and silicon carbide", "design": {"channel": "4H-SiC", "host": "Al", "guest": "La", "share": 0.4, "nitrogen": 0}, "what": "one cell of amorphous Al₀.₆La₀.₄O₁.₅", "formula": "Al25La17O63", "method": "Quenched from the melt with the learned potential PET-MAD, which also gave the vibrations, and relaxed with its cell in r²SCAN (our DFT code). The gap with vibrations is from one snapshot, so its difference from the gap at rest is noisy. A gap is at Γ. It passes over one filled level for every 20 anions, and up to as many empty ones that are spread over fewer than ten atoms. The optical permittivity is from r²SCAN in VASP.", "check_against_measurements": {"summary": "Barriers for holes were compared with 18 photoemission values from three groups, mostly of simple oxides on GaN. A change of insulator within one group's values was 0.63 eV off, against 1.03 eV for predicting no change, but among the metal oxides alone it was hardly better than predicting no change. Barriers for electrons failed the same check (1.6 eV off, no better than no change), and oxynitrides, the interface's own dipole and the other properties are unchecked.", "properties": {"barrier for holes": {"bar": "missed, with an error in a change of 0.63 eV, where 0.5 was allowed and predicting no change gives 1.03", "least_change_taken_as_resolved": "0.65 eV"}}, "failed": {"barrier for electrons": "an error in a change of 1.63 eV, against a bar of 0.50 and 1.60 for predicting no change"}}, "known_limit": "Against 12 measured cases on GaN and SiC, ten of this method's conduction edges were within about 0.8 eV, as often high as low. MgO's was about 3 eV too low, and that of an oxide of Al and Ti 1.5 eV too high. So a change in the barrier for electrons between insulators was no better than predicting none.", "caveats": ["By our own rule, a cell is partly crystallised if its cations' strongest Bragg peak is over half a perfect crystal's. Glassy ones have 0.15 to 0.4 of it, and some lie between.", "The hybrid's gaps of these glasses can miss those of real films by about 2 eV either way. Silica's is 9.9 eV against a measured 8.9 (Afanas'ev and Stesmans, 2000), and MgO's barriers on GaN are 2.3 eV for holes and 0.1 for electrons, against a measured 1.2 and 2.8 (Supardan and colleagues, 2019)."], "quench_ps": 13.8, "partly_crystallised": false, "density_g_cm3": 4.502, "optical_permittivity_zz": 3.282, "gap_ev": {"r2scan": 4.212, "hse06": 5.279, "dielectric_dependent_pbe0": 6.525, "dielectric_dependent_pbe0_with_vibrations": 6.293}, "cations": {"Al": {"anions_around": 4.12, "median_bond_angstrom": 1.774}, "La": {"anions_around": 7.0, "median_bond_angstrom": 2.515}}, "largest_force_left_ev_angstrom": 0.044, "structure_from_learned_potential": {"lattice_angstrom": [[11.443, 0.0, 0.0], [0.0, 11.443, 0.0], [0.0, 0.0, 11.443]], "sites_fractional": [["O", 0.7505, 0.2753, 0.6935], ["Al", 0.3599, 0.9705, 0.2496], ["Al", 0.7807, 0.9058, 0.7704], ["La", 0.29, 0.8135, 0.4647], ["Al", 0.8166, 0.6898, 0.5746], ["O", 0.1744, 0.9708, 0.5264], ["O", 0.5353, 0.8086, 0.9583], ["Al", 0.2326, 0.4985, 0.3044], ["O", 0.2983, 0.6178, 0.8383], ["O", 0.9679, 0.6414, 0.224], ["Al", 0.2077, 0.5093, 0.8955], ["O", 0.1241, 0.4603, 0.7738], ["O", 0.9152, 0.2387, 0.1544], ["Al", 0.7603, 0.4239, 0.9767], ["O", 0.09, 0.5311, 0.9924], ["O", 0.1013, 0.758, 0.8891], ["O", 0.2359, 0.6287, 0.2292], ["O", 0.7469, 0.8048, 0.6543], ["O", 0.4861, 0.6025, 0.175], ["Al", 0.8315, 0.5915, 0.1791], ["O", 0.8189, 0.4574, 0.834], ["O", 0.6281, 0.0661, 0.4899], ["Al", 0.8377, 0.9337, 0.348], ["O", 0.3221, 0.446, 0.9746], ["O", 0.5685, 0.4834, 0.4231], ["O", 0.9639, 0.875, 0.2719], ["O", 0.7494, 0.5287, 0.2924], ["La", 0.0476, 0.3928, 0.1272], ["O", 0.874, 0.0172, 0.7212], ["O", 0.086, 0.7212, 0.4459], ["O", 0.3597, 0.0495, 0.9547], ["Al", 0.7239, 0.464, 0.4295], ["La", 0.6068, 0.0846, 0.2698], ["La", 0.9435, 0.6352, 0.8669], ["O", 0.914, 0.0686, 0.9617], ["O", 0.9212, 0.9747, 0.4765], ["O", 0.8074, 0.0872, 0.3204], ["O", 0.9717, 0.2246, 0.3833], ["La", 0.4746, 0.6003, 0.9604], ["O", 0.0746, 0.3568, 0.5767], ["Al", 0.3194, 0.327, 0.0634], ["La", 0.0909, 0.0423, 0.3484], ["O", 0.2751, 0.3742, 0.2108], ["O", 0.4331, 0.9085, 0.5943], ["O", 0.7841, 0.2713, 0.9458], ["O", 0.7754, 0.3214, 0.4267], ["La", 0.5519, 0.1571, 0.9378], ["Al", 0.0826, 0.315, 0.4307], ["O", 0.4215, 0.1404, 0.6186], ["La", 0.8028, 0.143, 0.5455], ["Al", 0.9742, 0.0804, 0.8257], ["Al", 0.233, 0.7514, 0.8111], ["O", 0.8353, 0.8107, 0.8802], ["O", 0.7345, 0.698, 0.132], ["Al", 0.4338, 0.4184, 0.4581], ["La", 0.6252, 0.7123, 0.3128], ["O", 0.4548, 0.2616, 0.0873], ["Al", 0.4045, 0.8914, 0.9965], ["O", 0.2013, 0.2242, 0.399], ["O", 0.8383, 0.7468, 0.429], ["Al", 0.3939, 0.2726, 0.6906], ["La", 0.7147, 0.8755, 0.0358], ["O", 0.9499, 0.6645, 0.6545], ["O", 0.6991, 0.2677, 0.218], ["O", 0.0931, 0.4441, 0.344], ["La", 0.6183, 0.4421, 0.7003], ["Al", 0.4819, 0.0389, 0.5215], ["O", 0.6501, 0.9668, 0.8237], ["O", 0.7033, 0.8936, 0.2783], ["Al", 0.8315, 0.1602, 0.0486], ["O", 0.4653, 0.9569, 0.1371], ["O", 0.6165, 0.4514, 0.0015], ["Al", 0.2435, 0.0961, 0.0538], ["Al", 0.3127, 0.2398, 0.2989], ["La", 0.5632, 0.4041, 0.2042], ["Al", 0.1125, 0.3154, 0.7204], ["Al", 0.8363, 0.2402, 0.2961], ["Al", 0.9711, 0.735, 0.3456], ["O", 0.2943, 0.1141, 0.2071], ["O", 0.2472, 0.2451, 0.7331], ["O", 0.4221, 0.0226, 0.3798], ["La", 0.5388, 0.8095, 0.7422], ["Al", 0.3686, 0.6989, 0.2008], ["O", 0.9869, 0.2396, 0.786], ["O", 0.6991, 0.0807, 0.0716], ["La", 0.1237, 0.5671, 0.5788], ["O", 0.4328, 0.3926, 0.6064], ["O", 0.3279, 0.7737, 0.0706], ["O", 0.7508, 0.5524, 0.5535], ["O", 0.1965, 0.2416, 0.0302], ["Al", 0.8464, 0.3059, 0.8035], ["O", 0.4977, 0.2899, 0.803], ["O", 0.3106, 0.5096, 0.4346], ["O", 0.4405, 0.2975, 0.3586], ["O", 0.431, 0.7795, 0.3163], ["La", 0.0216, 0.8781, 0.6238], ["O", 0.0969, 0.0098, 0.7738], ["O", 0.5674, 0.6138, 0.7783], ["La", 0.2835, 0.0257, 0.7273], ["La", 0.119, 0.7993, 0.1062], ["O", 0.8613, 0.4875, 0.0702], ["O", 0.147, 0.9829, 0.0701], ["O", 0.3436, 0.8551, 0.8415], ["O", 0.2033, 0.7514, 0.6586], ["O", 0.2288, 0.8954, 0.283]]}, "structure_after_r2scan": {"lattice_angstrom": [[11.53, 0.282, -0.016], [0.282, 11.314, -0.151], [-0.016, -0.151, 11.441]], "sites_fractional": [["O", 0.7452, 0.2764, 0.6836], ["Al", 0.3774, 0.9594, 0.2512], ["Al", 0.7776, 0.9034, 0.7747], ["La", 0.2844, 0.7933, 0.4568], ["Al", 0.8198, 0.6834, 0.5776], ["O", 0.1756, 0.9613, 0.5225], ["O", 0.5315, 0.8016, 0.9511], ["Al", 0.2421, 0.5211, 0.3102], ["O", 0.2846, 0.6106, 0.8393], ["O", 0.9629, 0.607, 0.2399], ["Al", 0.2036, 0.5012, 0.9002], ["O", 0.1147, 0.4527, 0.7809], ["O", 0.8978, 0.2535, 0.1351], ["Al", 0.7544, 0.4255, 0.9731], ["O", 0.091, 0.5341, 0.0013], ["O", 0.0973, 0.7627, 0.8924], ["O", 0.2401, 0.6608, 0.2471], ["O", 0.7442, 0.8008, 0.6574], ["O", 0.4871, 0.6136, 0.1762], ["Al", 0.8246, 0.583, 0.1836], ["O", 0.8093, 0.4597, 0.8306], ["O", 0.6319, 0.0629, 0.4837], ["Al", 0.8505, 0.9388, 0.3369], ["O", 0.3247, 0.4327, 0.9659], ["O", 0.5772, 0.4517, 0.4532], ["O", 0.9692, 0.8556, 0.2667], ["O", 0.7342, 0.528, 0.2942], ["La", 0.0469, 0.3945, 0.1427], ["O", 0.8684, 0.0096, 0.7189], ["O", 0.0875, 0.7143, 0.4502], ["O", 0.3473, 0.0456, 0.9629], ["Al", 0.7298, 0.4565, 0.4308], ["La", 0.6157, 0.0983, 0.2638], ["La", 0.9441, 0.626, 0.8714], ["O", 0.9118, 0.0624, 0.9545], ["O", 0.9272, 0.9767, 0.468], ["O", 0.831, 0.094, 0.3086], ["O", 0.0044, 0.2565, 0.3279], ["La", 0.4642, 0.5937, 0.9542], ["O", 0.0679, 0.3445, 0.5785], ["Al", 0.3149, 0.3323, 0.0759], ["La", 0.0968, 0.0437, 0.3342], ["O", 0.2682, 0.4124, 0.202], ["O", 0.4433, 0.8971, 0.5732], ["O", 0.7721, 0.2701, 0.9319], ["O", 0.8081, 0.321, 0.4287], ["La", 0.5424, 0.1624, 0.9343], ["Al", 0.0978, 0.3178, 0.4305], ["O", 0.4244, 0.1331, 0.6215], ["La", 0.8004, 0.1397, 0.5414], ["Al", 0.9698, 0.0746, 0.8195], ["Al", 0.2278, 0.7515, 0.8117], ["O", 0.8271, 0.8053, 0.8856], ["O", 0.7384, 0.7053, 0.1446], ["Al", 0.4306, 0.4187, 0.4617], ["La", 0.6349, 0.729, 0.318], ["O", 0.4543, 0.263, 0.0935], ["Al", 0.4039, 0.8937, 0.9913], ["O", 0.2108, 0.2084, 0.4187], ["O", 0.8437, 0.7403, 0.4341], ["Al", 0.3848, 0.2693, 0.6918], ["La", 0.6992, 0.8755, 0.0358], ["O", 0.9531, 0.6579, 0.6566], ["O", 0.6938, 0.2777, 0.2399], ["O", 0.1243, 0.4615, 0.3844], ["La", 0.6057, 0.4382, 0.6813], ["Al", 0.4899, 0.0336, 0.5201], ["O", 0.6444, 0.9675, 0.8275], ["O", 0.7133, 0.9051, 0.2788], ["Al", 0.8268, 0.1623, 0.0349], ["O", 0.481, 0.9566, 0.1322], ["O", 0.6125, 0.4542, 0.01], ["Al", 0.2367, 0.0988, 0.066], ["Al", 0.3377, 0.1873, 0.3411], ["La", 0.55, 0.4122, 0.207], ["Al", 0.1043, 0.307, 0.7222], ["Al", 0.8479, 0.2484, 0.2859], ["Al", 0.9736, 0.7187, 0.3484], ["O", 0.3005, 0.108, 0.2114], ["O", 0.2418, 0.2353, 0.7345], ["O", 0.4239, 0.0522, 0.3775], ["La", 0.54, 0.8064, 0.7388], ["Al", 0.3715, 0.7152, 0.2003], ["O", 0.9786, 0.234, 0.7809], ["O", 0.6977, 0.0895, 0.0677], ["La", 0.1308, 0.5564, 0.5868], ["O", 0.4009, 0.3916, 0.6057], ["O", 0.3268, 0.7847, 0.0692], ["O", 0.7491, 0.553, 0.5525], ["O", 0.1925, 0.2481, 0.0466], ["Al", 0.8378, 0.307, 0.7956], ["O", 0.4951, 0.2931, 0.7953], ["O", 0.339, 0.5427, 0.4278], ["O", 0.4324, 0.3001, 0.3578], ["O", 0.439, 0.8099, 0.3061], ["La", 0.0205, 0.8692, 0.6147], ["O", 0.094, 0.0031, 0.7658], ["O", 0.5517, 0.6091, 0.772], ["La", 0.2754, 0.0167, 0.7067], ["La", 0.1177, 0.8073, 0.1008], ["O", 0.8565, 0.4917, 0.062], ["O", 0.13, 0.0007, 0.0971], ["O", 0.3406, 0.8516, 0.8359], ["O", 0.2039, 0.7506, 0.6583], ["O", 0.2391, 0.9013, 0.2857]]}, "run_times": ["r²SCAN and HSE06 on the channel's crystal in our DFT code (8 atoms): 8 s on 16 vCPUs (Intel Xeon).", "melt, quench and vibrations of the glass with PET-MAD, 6 runs (105 atoms): 1,071 to 1,302 s each on 4 vCPUs (Intel Xeon).", "r²SCAN relaxation of the glass in our DFT code, 6 runs (105 atoms): 210 to 512 s each on 16 vCPUs (AMD EPYC, Intel Xeon).", "levels of the glass in our DFT code, once with HSE06 and twice with dielectric-dependent PBE0, 6 runs (105 atoms): 208 to 375 s each on 16 vCPUs (AMD EPYC).", "melt and quench of the insulator on the channel with PET-MAD, 10 runs (280 atoms): 1,265 to 1,733 s each on 16 vCPUs (AMD EPYC).", "r²SCAN relaxation of the stack in our DFT code, 10 runs (376 atoms): 306 to 637 s each on 16 vCPUs (Intel Xeon)."]}